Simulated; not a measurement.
{"formula": "Nb7Co6", "space_group": "R-3m", "property": "magnetic moments under pressure", "method": {"name": "r²SCAN, from cells of slightly less and more volume with the shape and atoms relaxed, at 0 K", "program": "dft", "known_error": "In our tests of r²SCAN on three strongly magnetic metals, the net moment's fall with pressure was within 12% of the measured one in two of them, but three times too small in YFe₂, and in 29 crystals whose d ln m/d ln V was 1 or more, another meta-GGA found no magnetic order in half, and typically differed by a factor of two in the rest."}, "notes": ["The remaining notes are on the crystal's structure and ground state.", "r²SCAN puts the magnetic metals Cr, Fe and Co too low in energy beside many of their compounds, so one that has been made can seem unstable, most of all where that element is among its competing phases.", "r²SCAN can give a metal moments that are too large, or that the real one lacks, and can choose the wrong order."], "caution": "Some of these results are doubtful; see the notes after them.", "structure": {"cell": {"a": 4.969, "c": 26.214}, "sites": [["Nb", "3a", 0, 0, 0], ["Nb", "6c", 0, 0, 0.1654], ["Nb", "6c", 0, 0, 0.3464], ["Nb", "6c", 0, 0, 0.4505], ["Co", "18h", 0.1626, 0.8374, 0.7452]], "relaxed_in": "r²SCAN", "starting_structure": "a calculated one from the Materials Project"}, "values": {"log_moment_slope_with_log_volume": 5.68, "hydrostatic_bulk_modulus_GPa": 171}, "ground_state": {"method": "r²SCAN", "program": "dft", "energy_above_hull_meV_per_atom": 41, "magnetic_order": "antiferromagnetic"}, "notes_on_the_results": {"notes": ["With 2% less and more volume (steps of 0.02 in ln V), and the shape and atoms relaxed, in the same magnetic order, the pressure changes by +3.47 and −3.36 GPa, which is a bulk modulus of 171 GPa. Each 1% of volume changes a by 0.32%, as a mean over directions in its plane, and c by 0.37%.", "The integral of the spin density's size, which is 0.61 μB per atom, changes by −12.67% when squeezed and by +10.05% when stretched, so d ln m/d ln V is 5.68.", "Its elastic constants didn't settle whether the structure is mechanically stable, and these results are for it with its symmetry kept.", "The remaining notes are on the crystal's structure and ground state.", "In its magnetic order, a distortion strains the crystal by up to 1.7% and shifts atoms by up to 0.01 Å, which is averaged out in the structure that is given."]}, "run_times": {"this_property": ["r²SCAN relaxation in a fixed cell, 9 runs (13 atoms, 500 k-points, spin-polarised): from 2.8 min (1 step) to 15 min (5 steps) on 16 vCPUs, summing to 54 min."]}}